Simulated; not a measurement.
{"formula": "Sr2Zn3Ge", "space_group": "Fmmm", "property": "relaxed structure and formation energy", "method": {"name": "r²SCAN", "program": "dft", "known_error": "On alloys and other crystals with few anions or none in our tests, it missed measured formation enthalpies by 0.05 eV per atom and volumes by 1.5% on average. Its competing phases and elements may have used any of our builds. Put on one zero, their energies agreed within 0.13 meV per atom in nine of ten, but about one magnetic run in fifty ended in another state."}, "notes": ["A learned potential took the relaxation's first steps, and DFT finished it. No distortion of lower symmetry was looked for, except any that an order of spins or orbitals brings, so the crystal may be unstable against one.", "The hull is built from a list of measured and predicted phases of these elements, in the same method. Most of those were relaxed by a learned potential and then loosely by DFT, which in a few left the potential's cell as it was.", "The states at the Fermi level are averaged over about 0.1 eV.", "A label such as Sr1 counts that element's sites, in the structure's order.", "The formation energy is relative to fcc Sr (ferromagnetic in r²SCAN, unlike the real metal; the moments lower that metal by about 8 meV per Sr atom), hcp Zn and diamond Ge."], "structure": {"cell": {"a": 8.681, "b": 8.93, "c": 15.28}, "sites": [["Sr", "8f", 0.25, 0.25, 0.25], ["Sr", "8g", 0.24, 0, 0], ["Zn", "8i", 0, 0, 0.169], ["Zn", "16m", 0, 0.2451, 0.4171], ["Ge", "8i", 0, 0, 0.3343]], "relaxed_in": "r²SCAN", "before_relaxation": {"source": "a calculated one from the Alexandria database", "space_group": "Fmmm", "cell": {"a": 8.567, "b": 9.07, "c": 15.549}, "sites": [["Sr", "8f", 0.25, 0.25, 0.25], ["Sr", "8g", 0.2401, 0, 0], ["Zn", "8i", 0, 0, 0.1689], ["Zn", "16m", 0, 0.2453, 0.4172], ["Ge", "8i", 0, 0, 0.3351]]}}, "values": {"formation_energy_eV_per_atom": -0.408, "energy_above_hull_meV_per_atom": 42, "cohesive_energy_eV_per_atom": 2.39, "band_gap_eV": 0.0, "states_at_fermi_level_per_eV_per_atom": 0.44, "unenhanced_sommerfeld_coefficient_mJ_per_K2_per_mol_of_atoms": 1.03, "density_g_per_cm3": 4.98, "volume_Å3_per_atom": 24.68, "magnetic_order": "none", "dimensions_of_bonding": 3, "is_polar": false, "nearest_neighbours_Å": {"Zn–Ge": 2.53, "Sr–Zn": 3.32}, "neighbours": {"Sr1": "8 Zn at 3.35 Å and 4 Ge at 3.37 Å", "Sr2": "10 Zn (2 at 3.32, 4 at 3.34 and 4 at 3.39 Å) and 2 Ge at 3.39 Å", "Zn1": "1 Ge at 2.53 Å, 2 Zn at 2.63 Å and 6 Sr (2 at 3.32 and 4 at 3.35 Å)", "Zn2": "1 Ge at 2.53 Å, 2 Zn at 2.53 and 2.63 Å and 6 Sr (2 at 3.34, 2 at 3.35 and 2 at 3.39 Å)", "Ge": "3 Zn at 2.53 Å and 6 Sr (4 at 3.37 and 2 at 3.39 Å)"}, "lowest_mixture_of_other_formulas": [{"formula": "SrZn5", "space_group": "Pnma", "share_of_atoms": 0.5, "formation_energy_eV_per_atom": -0.26, "structure_is_from": "the Materials Project"}, {"formula": "Sr2Ge", "space_group": "Pnma", "share_of_atoms": 0.25, "formation_energy_eV_per_atom": -0.649, "structure_is_from": "the Materials Project"}, {"formula": "SrZnGe", "space_group": "P6_3/mmc", "share_of_atoms": 0.25, "formation_energy_eV_per_atom": -0.63, "structure_is_by_analogy": true}], "energy_above_that_mixture_meV_per_atom": 42}, "notes_on_the_results": {"notes": ["Another structure of this formula, one from Alexandria in space group Pmm2, lies 6 meV per atom below the crystal. That structure has a formation energy of −0.414 eV per atom and 25.0 Å³ per atom, and is listed with 6 atoms in its primitive cell. On its own mesh of k-points, that structure's gap is zero in r²SCAN.", "No lower state came from starting with parallel spins."]}, "run_times": {"relaxation_and_ground_state": ["The learned potential PET-MAD, first guess at the structure, which DFT may not use (12 atoms): 11 s on 4 vCPUs (AMD EPYC).", "r²SCAN single point, 5 runs (12 atoms): from 26 s (128 k-points, light settings) to 58 s (288 k-points) on 4 vCPUs (Intel Xeon), summing to 3.4 min.", "r²SCAN relaxation (12 atoms, 147 k-points, 6 steps): 15 s on 16 vCPUs (Intel Xeon).", "r²SCAN single point with band energies (12 atoms, 147 k-points, bands at 160 k-points): 29 s on 16 vCPUs (Intel Xeon).", "Together these used 26 vCPU-minutes."]}}